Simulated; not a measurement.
{"material": "amorphous Ge₂₂Si₁₄Se₅₂Te₁₂", "nominal_atomic_percent": {"Ge": 22.0, "Se": 52.0, "Si": 14.0, "Te": 12.0}, "how_its_cells_were_made": "A learned potential (a NEP) cooled 6 melts of about 100 atoms (starting temperature 1200 K) at 0.7 K/ps, under 0.3 GPa, and another, PET-MAD, annealed them. VASP, in r²SCAN+rVV10 without spin, then relaxed each glass's atoms and volume at 0 K. The melts were cooled under a load, which was chosen to bring six trial glasses near their measured densities. So fast a quench leaves more disorder than a real glass has, and the composition may really crystallise or unmix.", "cell": "Number 4 of 6. One cell's values scatter about the glass's.", "atoms_in_the_cell": {"Ge": 22, "Se": 52, "Si": 14, "Te": 12}, "structure": {"method": "A learned potential's quench, last relaxed in r²SCAN+rVV10 by our DFT code.", "cubic_cell_side_angstrom": 14.697, "positions_angstrom": {"Ge": [[12.45, 5.41, 10.6], [8.74, 9.47, 5.0], [11.77, 5.43, 0.69], [12.97, 0.28, 7.82], [12.34, 0.78, 2.5], [14.14, 2.85, 0.95], [9.57, 7.28, 6.13], [4.5, 2.82, 10.13], [8.17, 5.59, 0.57], [9.6, 12.28, 13.93], [10.54, 3.44, 1.87], [5.39, 2.58, 6.37], [13.13, 8.14, 12.71], [2.67, 1.69, 2.54], [1.83, 13.92, 14.42], [8.9, 8.53, 0.75], [7.95, 0.76, 7.79], [10.91, 9.28, 2.24], [3.38, 7.84, 13.19], [10.73, 7.4, 10.26], [6.52, 11.93, 8.66], [5.15, 3.95, 2.49]], "Se": [[4.92, 7.04, 11.55], [4.16, 14.57, 13.6], [0.58, 0.51, 8.36], [8.53, 14.25, 13.09], [4.13, 10.71, 3.6], [14.12, 5.12, 0.42], [12.77, 12.93, 6.64], [4.21, 8.83, 0.46], [11.96, 12.54, 13.47], [1.65, 7.65, 8.44], [11.45, 0.78, 9.58], [1.93, 9.19, 11.92], [5.65, 12.49, 11.15], [1.96, 12.79, 11.16], [5.9, 3.72, 8.41], [12.52, 1.88, 6.13], [13.48, 12.38, 10.25], [3.08, 2.36, 5.9], [7.43, 11.47, 5.58], [1.49, 11.48, 7.64], [9.66, 13.98, 7.06], [13.62, 3.91, 9.13], [3.76, 0.64, 9.59], [9.0, 2.75, 7.01], [14.33, 1.09, 11.85], [8.74, 11.96, 9.91], [3.98, 6.13, 5.95], [10.88, 10.36, 4.37], [2.55, 5.7, 13.83], [11.21, 7.19, 13.82], [6.01, 0.29, 6.51], [0.6, 5.06, 5.72], [11.51, 3.63, 11.95], [2.58, 4.2, 10.4], [7.54, 6.37, 7.12], [9.89, 12.4, 1.6], [1.19, 8.69, 5.1], [7.68, 1.0, 10.15], [9.87, 8.81, 8.36], [12.06, 1.75, 0.3], [2.55, 13.68, 2.17], [11.76, 9.32, 11.18], [13.23, 9.58, 7.7], [13.49, 13.43, 2.33], [7.39, 9.14, 2.95], [5.79, 5.76, 1.12], [13.92, 2.37, 3.29], [5.01, 1.73, 1.79], [6.43, 12.99, 2.28], [2.81, 4.58, 2.81], [14.32, 6.46, 11.55], [13.06, 10.15, 1.5]], "Si": [[3.87, 5.08, 12.08], [13.95, 11.69, 8.12], [12.8, 2.32, 10.57], [0.27, 14.15, 10.38], [4.29, 12.25, 1.91], [7.74, 13.6, 11.06], [1.86, 6.88, 6.32], [0.75, 9.36, 7.23], [12.09, 12.18, 1.02], [3.88, 14.01, 11.43], [10.35, 1.2, 5.98], [7.78, 7.85, 8.83], [6.38, 11.13, 3.61], [2.7, 4.46, 5.09]], "Te": [[9.92, 0.76, 3.53], [5.8, 9.35, 8.76], [11.8, 6.83, 3.02], [8.35, 6.74, 11.07], [6.73, 3.9, 4.56], [8.47, 2.96, 0.38], [5.63, 3.29, 12.38], [8.32, 10.15, 13.4], [1.68, 2.07, 14.64], [9.2, 5.9, 3.36], [4.05, 11.27, 14.29], [0.24, 9.66, 13.81]]}}, "density": {"method": "The volume that VASP's r²SCAN+rVV10 gave after the learned potential's quench.", "known_error": "It was about 4% under the measured density in 32 chalcogenide glasses and films.", "g_per_cm3": 3.99}, "thermal_conductivity": {"method": "Calculated by the harmonic theory of Allen and Feldman, in r²SCAN+rVV10 without spin, by our plane-wave PAW DFT code. That relaxed the cell's atoms again at its volume, to 0.003 eV/Å, and found its force constants by perturbation theory, at 300 eV and Γ. They were interpolated to 4×4×4 wavevectors, with the long-ranged forces of the Born charges. A mode's diffusivity sums its couplings to the others by the heat flux, and we gave that sum's delta function a Gaussian's standard deviation of 0.42 meV, which is four spacings of the lower half of the modes. The modes have Bose–Einstein statistics, and the structure is frozen at every temperature. Anharmonicity, the long free paths of sound waves, any electrons' heat and a film's interfaces are left out.", "known_error": "It usually reads low, and it failed its check on changes. For about 35 chalcogenide glasses and films at room temperature, it gave a median of about 0.75 of the measured value, and 0.6 to 1.15 for eight in ten. Most bulk selenides read about 0.7, as did Ge₂Sb₂Te₅, the best-measured film, while one laboratory's films and two Te-rich glasses mostly read high. It followed the changes among bulk Ge–Ga–Se glasses, but among like tellurides it did worse than assuming none. Other temperatures are unchecked, and many such glasses soften or crystallise below 600 K.", "at_300_k_w_per_m_k": 0.154, "along_x_y_and_z_at_300_k_w_per_m_k": [0.141, 0.186, 0.135], "by_temperature_w_per_m_k": {"100 K": 0.137, "150 K": 0.146, "200 K": 0.15, "250 K": 0.152, "300 K": 0.154, "400 K": 0.155, "500 K": 0.156, "600 K": 0.156}}, "dielectric_response": {"method": "Perturbation theory in r²SCAN+rVV10 by our DFT code, on one shifted k-point, with the ions' part from the harmonic modes at Γ. One soft mode can dominate that part in a cell.", "known_error": "These weren't checked against measurements, and defect levels in a quenched cell's gap can inflate them. In 99 chalcogenide cells the electronic constant was a median 6% above that of a method in VASP, and the static one 9%.", "electronic_dielectric_constant": 6.63, "static_dielectric_constant": 10.4, "mean_born_charges_e": {"Ge": 2.15, "Se": -1.36, "Si": 2.36, "Te": -0.79}}, "run_times": ["r²SCAN+rVV10 relaxation, perturbation theory with a field and Allen–Feldman sums in our DFT code (100 atoms): 1,066 s on 16 vCPUs (AMD EPYC)."]}